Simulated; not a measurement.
{"molecule": "ZnCp", "what": "The cross section and rate for the ionisation of (cyclopentadienyl)zinc by electrons, with its polarisability, in the gas", "formula": "C5H5Zn", "ligands": {"Cp": "cyclopentadienyl"}, "about": "Each species is calculated as one molecule in vacuum, in its lowest form found. Molecules are chosen to fill series, and some have never been made.", "series": ["The ions of MCp, in the gas", "The ions of ZnX, in the gas"], "method": {"structure": "The lowest form found of the neutral, a doublet, from starts that the learned potential OrbMol-v2 proposed. It was relaxed in ωB97X-D3(BJ), in PySCF.", "cross_section": "The binary-encounter-Bethe (BEB) model of Kim and Rudd (Phys. Rev. A 50, 3954), a formula with no fitted constant, on the binding and kinetic energies of Hartree–Fock orbitals from PySCF 2.15.1. Those are in def2-TZVP. The level with the largest share (99%) of the orbital that ωB97X-D3(BJ)'s ion lacks is moved to ωB97M-V's vertical ionisation energy, as is any that lies above that, and the others keep Hartree–Fock's energies, which are often too deep. The rates depend strongly on those levels, so they're rougher than the peak. It's the total over all the ions that a collision gives, but leaves out excitation followed by autoionisation. Orbitals of like energies are listed together. Atoms beyond Ne have that basis uncontracted, and SBKJC core potentials, after Huo and Kim (Chem. Phys. Lett. 319, 576). Ionisation from those cores is left out.", "on_G₀W₀'s_levels": "The same sum, on ωB97X-D3(BJ)'s orbitals in that basis, with their binding energies from PySCF's G₀W₀ (density-fitted, by analytic continuation), and with no level moved. Each estimates a band of the photoelectron spectrum, without spin–orbit coupling, though beyond about 20 eV a real band often breaks up into satellites. Levels that DFT puts deeper than 40 eV only keep DFT's energies, and are marked so. A level's make-up is Löwdin's, in the free atoms' orbitals. Each spin has levels of its own, which only roughly stand for the ion's multiplets.", "dipole_and_polarisability": "ωB97M-V without its VV10 term, in PySCF, with all electrons in x2c-TZVPPall and diffuse functions. The polarisability is the electronic part alone, from the dipole in small static fields."}, "checks_against_measurements": ["On 13 measured peak cross sections of main-group molecules (etchants, CO2 and halides of Si, Ga, Ge and Sn), BEB on Hartree–Fock's levels is off by a mean of 1.54 Å² (20.6%), and it misses the limits that were set beforehand (20% in values, 50% in their differences, and 85% of those with the right sign). Its mean signed error is -9.8%, and its largest is 3.71 Å². Its differences between related molecules are 38% off, and 10 of the 11 that are clearly not zero have the right sign. On those 13, BEB on G₀W₀'s levels is off by 22.7%, and misses the limits too. On 7 more (alcohols, oxides of nitrogen and C2H2), which are too few to judge, the two are off by 12.5% and 20.6%, or 16.1% and 19.5% with a rough value for SiMe4.", "The rates, and the cross sections away from the peak, aren't checked.", "On 240 measured photoelectron bands up to 20 eV, of 50 small closed-shell molecules with no metal (matched in order), G₀W₀ is off by a mean of 0.24 eV (1.6%) and at most 1.0 eV, which passes the limit of 3% that was set beforehand. On 58 measured first bands of closed shells, many with heavy atoms, G₀W₀ is off by a mean of 0.15 eV (1.3%) and at most 0.5 eV, which passes the limit of 3% that was set beforehand. Radicals' aren't checked.", "On 16 measured polarisabilities (of hydrides, halides, three metallocenes and OsO4), ωB97M-V is off by a mean of 0.31 Å³ (3.6%), which passes the limit of 6% that was set beforehand, as do its trends. It had no case like this one, so this counts as unchecked."], "vertical_ionisation_energy_eV": {"ωB97M-V": 7.82, "PBE0-D3(BJ)": 7.9, "r²SCAN-D4": 8.12, "B2GP-PLYP-D3(BJ)": 7.87, "CCSD(T)": 7.88}, "Hartree–Fock_orbitals_[binding_eV,kinetic_eV,electrons]": [[7.7, 15.3, 1, "moved to the ionisation energy"], [8.7, 31.8, 4], [14.4, 37.1, 4], [15.0, 25.6, 1], [15.0, 36.7, 4], [15.3, 24.7, 1], [19.2, 43.0, 2], [20.1, 50.5, 4], [21.5, 288.8, 10], [26.3, 45.1, 4], [32.1, 38.2, 2], [106.1, 151.1, 6], [158.3, 79.1, 2], [305.7, 435.9, 10]], "BEB_cross_section_Å²": {"8 eV": 0.0311, "10 eV": 0.886, "12 eV": 1.95, "15 eV": 3.3, "20 eV": 5.95, "30 eV": 9.83, "50 eV": 13.0, "70 eV": 13.7, "100 eV": 13.3, "200 eV": 10.8, "500 eV": 6.59, "1000 eV": 4.11}, "its_peak": {"eV": 73, "Å²": 13.7}, "BEB_rate_coefficient_for_Maxwellian_electrons_m³_per_s": {"kT = 2 eV": {"value": 9.5e-16, "with_the_methods'_highest_and_lowest_ionisation_energies": [8.8e-16, 9.5e-16]}, "kT = 3 eV": {"value": 5.3e-15, "with_the_methods'_highest_and_lowest_ionisation_energies": [5.1e-15, 5.3e-15]}, "kT = 5 eV": {"value": 2.6e-14, "with_the_methods'_highest_and_lowest_ionisation_energies": [2.5e-14, 2.6e-14]}, "kT = 10 eV": {"value": 1.1e-13, "with_the_methods'_highest_and_lowest_ionisation_energies": [1.1e-13, 1.1e-13]}}, "on_G₀W₀'s_levels": {"G₀W₀_levels_[binding_eV,kinetic_eV,electrons,make-up]": [[7.8, 18.6, 1, "83% Zn 4s"], [8.7, 37.6, 4, "96% C 2p"], [13.1, 37.9, 4, "79% C 2p"], [13.6, 35.9, 1, "84% C 2p"], [13.7, 43.2, 4, "69% C 2p, 25% H 1s"], [13.9, 38.8, 1, "80% C 2p"], [16.4, 256.1, 2, "82% Zn 3d"], [16.7, 291.8, 8, "96% Zn 3d"], [17.7, 59.5, 2, "48% C 2p, 26% H 1s"], [18.0, 44.6, 4, "47% C 2p, 24% C 2s"], [22.5, 43.4, 4, "55% C 2s, 30% C 2p"], [27.0, 38.5, 2, "63% C 2s, 25% C 2p"], [90.3, 150.4, 6, "100% Zn 3p", "DFT's"], [137.5, 78.7, 2, "99% Zn 3s", "DFT's"], [279.6, 435.4, 10, "99% C 1s", "DFT's"]], "BEB_cross_section_Å²": {"8 eV": 0.0295, "10 eV": 0.815, "12 eV": 1.79, "15 eV": 3.42, "20 eV": 6.42, "30 eV": 10.8, "50 eV": 14.4, "70 eV": 15.1, "100 eV": 14.8, "200 eV": 12.1, "500 eV": 7.43, "1000 eV": 4.65}, "its_peak": {"eV": 74, "Å²": 15.1}, "BEB_rate_coefficient_for_Maxwellian_electrons_m³_per_s": {"kT = 2 eV": 9.1e-16, "kT = 3 eV": 5.3e-15, "kT = 5 eV": 2.6e-14, "kT = 10 eV": 1.2e-13}, "agreement": "Its first level, at 7.81 eV, is within 1% of ωB97M-V's vertical ionisation energy. Its peak is 10% above that on Hartree–Fock's levels, and its rate at kT = 3 eV is 1% below theirs."}, "in_ωB97M-V": {"dipole_moment_D": 0.27, "mean_polarisability_Å³": 12.6}, "atoms_in_ωB97X-D3(BJ)_Å": "Zn 0.000 0.000 0.000; C 1.907 -1.175 -0.529; C 1.631 -1.386 0.848; C 1.730 -0.135 1.512; C 2.069 0.849 0.545; C 2.178 0.206 -0.716; H 1.920 -1.935 -1.297; H 1.397 -2.333 1.311; H 1.585 0.037 2.568; H 2.228 1.900 0.738; H 2.433 0.682 -1.651", "run_times": ["ωB97X-D3(BJ) relaxations of a neutral species, with its vibrations, and its single points in four functionals and with spin–orbit coupling, and its ions at that structure, its Hartree–Fock orbitals and its dipole in small fields, in PySCF (11 atoms): 913 s on 8 vCPUs (AMD EPYC).", "ωB97X-D3(BJ) single points of a neutral and its cation, with the neutral's Hartree–Fock orbitals and G0W0 levels, in PySCF (11 atoms): 183 s on 4 vCPUs (AMD EPYC)."]}